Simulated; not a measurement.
{"formula": "ZnCO3", "space_group": "R-3c", "property": "relaxed structure and ground state", "method": {"name": "PBEsol", "program": "dft", "in_general": "The crystal is relaxed with density functional theory in a plane-wave PAW code, using PBEsol, a GGA functional, with spin. DFT starts from a learned potential's guess (PET-MAD or PET-OMat) where that lies near the starting structure, and from the starting structure too where the guess goes far. A few collinear magnetic orders are tried wherever a moment survives, and the relaxation keeps the starting symmetry unless such an order lowers it. All this is at 0 K, for perfectly ordered crystals, without zero-point energy, spin–orbit coupling, a Hubbard U or long-range dispersion forces."}, "structure": {"cell": {"a": 4.655, "c": 14.885}, "sites": [["Zn", "6b", 0, 0, 0], ["C", "6a", 0, 0, 0.25], ["O", "18e", 0.2769, 0, 0.25]], "relaxed_in": "PBEsol", "starting_structure": "a measured one from the Crystallography Open Database", "before_relaxation": {"space_group": "R-3c", "cell": {"a": 4.653, "c": 15.025}, "sites": [["Zn", "6b", 0, 0, 0], ["C", "6a", 0, 0, 0.25], ["O", "18e", 0.2764, 0, 0.25]]}}, "values": {"volume_Å3_per_atom": 9.31, "density_g_per_cm3": 4.47, "formation_energy_eV_per_atom": -1.491, "band_gap_eV": 3.66, "least_direct_gap_eV": 4.6, "magnetic_order": "none"}, "measured": ["Measured at an unlisted temperature: a = 4.653 Å and c = 15.025 Å (American Mineralogist 46, 1283, 1961; COD 9000099). The relaxed volume is 0.8% smaller. In the measured cell, the relaxed fractional coordinates put every atom within 0.01 Å of its measured place."], "notes_on_the_results": {"notes": ["Relaxed ZnCO₃: space group R-3c, 10 atoms in the primitive cell, 9.31 Å³ per atom, 4.47 g/cm³", "Neighbours: Zn has 6 O at 2.10 Å [ZnO₆ octahedron]. C has 3 O at 1.29 Å. O has 1 C at 1.29 Å and 2 Zn at 2.10 Å. The shortest Zn–Zn distance is 3.66 Å.", "Formation energy: −1.491 eV per atom, from hcp Zn (space group P6_3/mmc), graphite (space group P6_3/mmc) and O₂ molecules.", "Magnetism: no moments survive from a start with parallel spins.", "Band gap (PBEsol): 3.66 eV, indirect, from the zone-boundary point k = (0, 0.5, 1) to a point near k = (0, 0, 1). The least direct gap is 4.60 eV, at a point near k = (0, 0, 0.63). Here k is in the reciprocal axes of the conventional cell."]}, "run_times": {"this_calculation": ["PBEsol single point, 2 runs (10 atoms): 2 s (448 k-points) and 3 s (100 k-points, spin-polarised) on 4 vCPUs (AMD EPYC).", "PBEsol relaxation (10 atoms, 100 k-points, 4 steps): 4 s on 4 vCPUs (AMD EPYC).", "PBEsol single point with band energies, 3 runs (10 atoms, 100 k-points): from 2 s (bands at 40 k-points) to 3 s (bands at 91 k-points) on 4 vCPUs (AMD EPYC), summing to 7 s.", "Together these used 64 vCPU-seconds."]}}